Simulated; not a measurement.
{"step": "cyclo[CH2CH2CH2CH2CH2]* → cyclo[CH2CH2CH2CH2CH]* + H*", "face": "CsCl-type RuSi(110)", "about": "Part of a network of reactions for the thermal atomic layer deposition of RuSi on itself. The slab was cut from the crystal at rev-vdW-DF2's lattice (a = 2.931 Å), and is 6.3 Å thick, with its lowest 50% of atoms held and Ru and Si outermost. In rev-vdW-DF2 it had the lowest surface energy of 8 endings of 5 low-index faces that aren't polar, each in its smallest cell, at chemical potentials midway between those of the film's equilibria with its two neighbouring solids. In rev-vdW-DF2's tests of this slab with Cl, CO and an adatom, a finer k-mesh than the energies' moved an energy of adsorption by up to 0.03 eV (1.5%), a wider cell (where the site was the same) by 0.02 eV (1.1%), and more held layers by 0.04 eV (2.2%), where the percentages are of those energies' mean size. The film is taken to be this form of the crystal, though it may grow in another, or be amorphous.", "method": "Plane-wave PAW DFT in our DFT code. rev-vdW-DF2 made the structures and vibrations, from starts that learned potentials proposed, and r²SCAN+rVV10, optB88-vdW and RPBE are single points on those structures. optB88-vdW is close kin to rev-vdW-DF2, so their agreement shows little, and RPBE has no dispersion, so it binds large fragments too weakly. A star marks what is adsorbed. Each fragment is alone in its cell on a clean face, where a film that grows is crowded and rough. Energies are electronic, with no zero-point energy unless they say so. The slab is Ru32Si32, with its lowest 32 atoms held, in a cell of 0.97 nm² by 25 Å, with a dipole correction. Its k-mesh is 2×2 shifted for structures and 3×3 for energies, which are extrapolated from a Gaussian smearing of 0.2 eV. Each energy had a search for lower electronic states. rev-vdW-DF2's also tested for a magnet, and the other methods have spin only where it found one. Wavenumbers are with the slab held still, so by the reduced mass the stretch of a bond to one of its atoms is too low, by up to about half where that atom is much the lighter. Reactants and products are each at their lowest found, and apart, from runs that aren't among those timed here. Free molecules and solids were relaxed in rev-vdW-DF2 too, in cells and meshes of their own, and each method has one cutoff for them and the slab. Atoms count as bonded within 1.22 times the sum of their covalent radii plus 0.1 Å, and hollows of different stacking aren't told apart.", "search": "The learned potential PET-MAD began 18 scans and 40 guesses with the bonds half made, and refined the lowest, which it also tried at 24 other places. Another learned potential climbed from 32 copies of the lowest tops. DFT tried 3 of the lowest paths, and a lower one may exist. Moves between sites and conformers are taken to be faster than the step. One calculator jumped between all these structures, which is the likely cause of any warning on its trajectory's energy.", "known_errors": ["Against 15 barriers of small molecules on Ru, Rh, Ir and NiAl, derived from measurements (three are those of functionals that match molecular beams, one of them RPBE), the mean absolute error was 0.41 eV (46% of the mean size) in rev-vdW-DF2, 0.50 (55%) in r²SCAN+rVV10, 0.35 (39%) in optB88-vdW and 0.16 (18%) in RPBE. On average rev-vdW-DF2 put the 7 from the gas 0.56 eV (77%) too low, the 5 splittings on the surface 0.29 eV (31%) too low and the 3 recombinations 0.28 eV (22%) too high. In rev-vdW-DF2, 29 differences between them of over 0.2 eV (0.87 on average) were 58% off, and 86% had the right sign. So rev-vdW-DF2 missed our pass mark (0.2 eV and 25%, with differences under 50% off and 85% right in sign). RPBE met it. Trends between faces are barely tested. No measured case had a halogen, a precursor or a large ligand, or was on Mo or a silicide.", "A random 162 steps were searched again on PET-MAD alone, about three times as hard and from another seed. In rev-vdW-DF2 its top was over 0.1 eV lower (about 14% of a typical barrier) in 24, and that much higher in 11. Only 10 of the lower ones were converged saddles that lead to the products, and those were at most 0.5 eV lower.", "As a test of the program alone, VASP made r²SCAN+rVV10 single points on the same structures for 1099 steps of smaller fragments without spin. Its barriers differed from our DFT code's by a mean 0.004 eV (0.6% of their mean size), and by at most 0.03."], "outcome": "The top is a saddle that was converged on DFT's forces, with a negative curvature along its mode. DFT relaxations from its two sides gave the structures before and after it. Those could stop at 0.05 eV/Å, so either may be a shelf and no true minimum.", "top_above_the_reactants_eV": {"rev-vdW-DF2": 1.04, "r²SCAN+rVV10": 1.09, "optB88-vdW": 1.14, "RPBE": 1.27, "range": "0.23 eV, 20% of their mean size (0.10 eV without RPBE)"}, "top_above_the_free_molecule_eV": {"rev-vdW-DF2": 0.48, "r²SCAN+rVV10": 0.44, "optB88-vdW": 0.52, "RPBE": 1.59, "range": "1.15 eV, 152% of their mean size (0.08 eV without RPBE)", "signs": "agree"}, "reaction_energy_eV": {"rev-vdW-DF2": 0.59, "r²SCAN+rVV10": 0.65, "optB88-vdW": 0.53, "RPBE": 0.79, "range": "0.26 eV, 41% of their mean size (0.12 eV without RPBE)", "signs": "agree"}, "rates": {"about": "By transition-state theory, at kT/h over the highest in free energy of the top and the two sides, with no tunnelling, diffusion or count of equivalent paths. Where two fragments meet, a constant is per site, and is to be multiplied by both coverages. The adsorbate's atoms vibrate harmonically on a rigid slab, with imaginary modes and those under 50 cm⁻¹ raised to that, which understates the entropy of what is loosely bound.", "°C": [200, 300, 400], "forward": {"rev-vdW-DF2_zero_point_change_to_the_top_eV": -0.11, "rev-vdW-DF2_prefactor_over_the_top_at_300_°C_per_s": "2.1e+12", "log10_rate_constant_per_s": {"rev-vdW-DF2": [2.3, 4.1, 5.4], "r²SCAN+rVV10": [1.8, 3.7, 5.0], "optB88-vdW": [1.3, 3.3, 4.7], "RPBE": [-0.1, 2.1, 3.7], "range": [2.4, 2.0, 1.7], "range_without_RPBE": [1.0, 0.8, 0.7]}}, "backward": {"rev-vdW-DF2_zero_point_change_to_the_top_eV": 0.01, "rev-vdW-DF2_prefactor_over_the_top_at_300_°C_per_s": "1.1e+13", "log10_rate_constant_per_s": {"rev-vdW-DF2": [8.1, 9.0, 9.7], "r²SCAN+rVV10": [8.2, 9.0, 9.7], "optB88-vdW": [6.5, 7.6, 8.5], "RPBE": [7.9, 8.8, 9.4], "range": [1.7, 1.4, 1.2], "range_without_RPBE": [1.7, 1.4, 1.2]}}, "from_the_gas": {"about": "Of an ideal gas that is trapped at every collision, and then either leaves or takes this step, on 15 sites a nm².", "collisions_per_site_and_s_at_10_Pa": [9600.0, 8800.0, 8100.0], "log10_chance_per_collision": {"rev-vdW-DF2": [-8.2, -7.4, -6.8], "r²SCAN+rVV10": [-7.8, -7.0, -6.5], "optB88-vdW": [-8.6, -7.7, -7.1], "RPBE": [-20.0, -17.1, -15.1], "range": [12.2, 10.1, 8.6], "range_without_RPBE": [0.8, 0.7, 0.6]}}}, "in_rev-vdW-DF2": {"apart": {"cyclo[CH2CH2CH2CH2CH2]*": "no bond to the slab", "cyclo[CH2CH2CH2CH2CH]*": "C to 1 Si", "H*": "H to 1 Ru"}, "along_the_path": {"before": {"eV_against_the_top_on_the_structures_mesh": -0.94, "parting_C4–H5_Å": 1.13, "bonded": "no bond to the slab"}, "top": {"eV_against_the_top_on_the_structures_mesh": 0.0, "parting_C4–H5_Å": 1.77, "bonded": "C to 1 Ru; H to 1 Ru"}, "after": {"eV_against_the_top_on_the_structures_mesh": -0.05, "parting_C4–H5_Å": 2.16, "bonded": "C to 1 Ru; H to 1 Ru"}}, "at_the_top": {"bonds_to_the_slab_Å": {"C4–Ru(s)": [2.35], "H5–Ru(s)": [1.63]}, "own_bonds_Å": {"C1–C4": 1.53, "C4–C7": 1.53, "C7–C10": 1.54, "C1–C13": 1.54, "C10–C13": 1.56}, "bader_charge_e": -0.16, "bader_charges_e": {"C1": 0.04, "C4": -0.12, "C7": 0.03, "C10": 0.02, "C13": 0.02}, "work_function_eV": {"clean": 5.14, "with_it": 4.54}, "d_band_centre_of_the_bonded_atoms_when_clean_eV": -1.33, "largest_move_of_a_slab_atom_Å": 0.18, "wavenumbers_cm-1": "492i 42 58 72 134 161 218 238 395 422 612 650 763 787 869 873 880 912 987 1014 1041 1063 1129 1141 1167 1179 1238 1258 1260 1291 1296 1407 1419 1436 1454 1984 2888 2892 2915 2918 2925 2929 2981 2990 2999", "structure_Å": "C1 0.00 0.00 3.12; H2 0.55 0.77 2.56; H3 -0.43 0.50 4.01; C4 -1.15 -0.63 2.34; H5 0.01 -1.49 1.31; H6 -2.03 0.02 2.29; C7 -1.42 -1.93 3.11; H8 -2.04 -1.67 3.99; H9 -1.99 -2.68 2.53; C10 -0.04 -2.43 3.56; H11 0.35 -3.20 2.86; H12 -0.09 -2.91 4.54; C13 0.89 -1.18 3.56; H14 1.73 -1.32 2.85; H15 1.35 -1.00 4.54; Ru(s) -0.79 -0.88 0.03"}}, "notes": ["In RPBE the reactant lies above the free molecule at this structure, so that method's rates here mean little.", "No barrier was sought between the gas and its adsorbed state."], "run_times": ["a search for a fragment's poses with the learned potential PET-MAD (79 atoms): 777 s on 16 vCPUs (Intel Xeon).", "a search for a step's saddles with the learned potential PET-MAD (79 atoms): 316 s on 16 vCPUs (Intel Xeon).", "rev-vdW-DF2 search for a saddle and its ends in our DFT code, with the learned potential PET-MAD choosing the steps (79 atoms): 1,793 s on 16 vCPUs (Intel Xeon).", "rev-vdW-DF2 relaxation of a slab in our DFT code (64 atoms): 22 s on 16 vCPUs (AMD EPYC).", "rev-vdW-DF2 single point on a slab in our DFT code, with a search for lower electronic states, 3 runs (64 to 79 atoms): 13 to 401 s each on 16 vCPUs (AMD EPYC).", "r²SCAN+rVV10 single point on a slab in our DFT code, with a search for lower electronic states, 2 runs (64 to 79 atoms): 79 to 92 s each on 16 vCPUs (AMD EPYC).", "optB88-vdW single point on a slab in our DFT code, with a search for lower electronic states, 2 runs (64 to 79 atoms): 22 to 63 s each on 16 vCPUs (AMD EPYC, Intel Xeon).", "RPBE single point on a slab in our DFT code, with a search for lower electronic states, 2 runs (64 to 79 atoms): 19 to 35 s each on 16 vCPUs (AMD EPYC).", "searches for saddles and their ends with a learned potential, and not DFT (79 atoms): 19 s on one shared H100.", "rev-vdW-DF2 force constants of an adsorbate by finite differences in our DFT code, 3 runs (79 atoms): 299 to 917 s each on 16 vCPUs (AMD EPYC, Intel Xeon)."]}